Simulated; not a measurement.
{"title": "C in place of Ge, by its depth in Ge(111)-2×2 with adatoms", "sort": "surface segregation", "process": "epitaxy on Ge from the vapour, or its doping, pretreatment or contamination", "equation": "C (deep) + Ge (shallow) → C (shallow) + Ge (deep)", "surface": "Ge(111)-2×2 with adatoms: one adatom over a second-layer atom (the T4 site) and one rest atom in each 2×2 unit, as a model of the clean face's larger reconstruction. It is clean.", "series": [{"series": "surface segregation, as the crystal changes (dopant: C; face: (111)-2×2 with adatoms; cover: none)", "what_changes": "the crystal", "here": "Ge"}, {"series": "surface segregation, as the face changes (dopant: C; crystal: Ge; cover: none)", "what_changes": "the face", "here": "(111)-2×2 with adatoms"}, {"series": "surface segregation, as the dopant changes (crystal: Ge; face: (111)-2×2 with adatoms; cover: none)", "what_changes": "the dopant", "here": "C"}], "method": {"slab": "The slab has 10 atomic layers, and was built at the bulk's r²SCAN+rVV10 lattice constants. Its lowest two layers are held, as is the underside's ending of H. The top's reconstruction and cover were chosen, and weren't tested against others. The dopant was relaxed from the lattice's sites. No other form, such as an interstitial, was searched for. For this record DFT relaxed all but the 36 held atoms of the slab's 135 (Ge₁₂₂CH₁₂), in a periodic cell of 13.86 by 13.86 Å at 60° (1.66 nm²) that is 30 Å high.", "dft": "Plane-wave PAW DFT in our DFT code, with a cutoff of 510 eV (around which the plane waves fade out), a 2×2 mesh of k-points shifted from Γ by 0.5 and 0.5 of a step, Gaussian smearing of 0.02 eV and a dipole correction. Structures were converged on r²SCAN+rVV10's own forces, to 0.03 eV/Å unless a doubt says otherwise, by our optimiser, in which a learned potential only chooses the next point. Each energy is then a single point with a search for lower electronic states, magnetic ones included. The values in HSE06-D3(BJ), rev-vdW-DF2 and RPBE are such single points on r²SCAN+rVV10's structures, and not those methods' own minima or saddles. RPBE has no dispersion term, so can put a state that dispersion binds, as it does a large adsorbed molecule, far too high.", "search": "Each slab was relaxed by DFT from the built lattice, with no search for rebuilt forms, so a lower form may exist."}, "known_errors": ["This sort of step missed our check against measurements. Against 6 measured segregation enthalpies on Si(001) and Ge(001), r²SCAN+rVV10 was off by 0.29 eV on average (53% of their mean size), and too low in 4. On the same structures the error was 0.30 eV (53%) in HSE06-D3(BJ), 0.26 eV (47%) in rev-vdW-DF2, 0.28 eV (51%) in RPBE. Of 9 differences over 0.3 eV between those cases, r²SCAN+rVV10 had the right sign in 8, and was off by 0.39 eV (72%) on average. The references are all one laboratory's, from growth that may not have reached equilibrium, and no compound was checked.", "On our structures, mostly of non-metals, VASP's single points repeated 133 of r²SCAN+rVV10's barriers to 0.008 eV on average (1% of their mean size), and 159 reaction energies to 0.012 eV (1%). A finer k-mesh moved such values by under 0.01 eV on average (under 1%), and by 0.17 eV at most.", "Segregation energies can depend more on the k-mesh than that average, where the dopant gives a carrier. A dopant can also give its carrier to the surface's own states, and its energy then needn't have levelled off by the deep reference's layer.", "Energies are electronic ones, extrapolated to no smearing, with no zero-point, thermal or entropy terms and no spin–orbit coupling. They hold for this slab and coverage, and the slab's size wasn't varied for this case."], "values": [{"quantity": "segregation energy to an adatom's place", "definition": "The neutral slab's energy with the C atom there, less that with it in the sixth atomic layer, so it's negative where the shallower site is favoured. There is one C atom to 166 Å² of the face, so neither state is the dilute bulk's. Where a layer has several such sites, the lowest counts.", "eV": {"r²SCAN+rVV10": 1.35, "HSE06-D3(BJ)": 1.37, "rev-vdW-DF2": 1.44, "RPBE": 1.37}, "agreement": "The slab's 3 methods with dispersion agree on the sign, and span 0.09 eV, or 7% of r²SCAN+rVV10's value. RPBE, without dispersion, has the same sign as r²SCAN+rVV10."}, {"quantity": "segregation energy to the top atomic layer (a site that bears an adatom)", "definition": "As for the value before, at this site.", "eV": {"r²SCAN+rVV10": 0.59, "HSE06-D3(BJ)": 0.57, "rev-vdW-DF2": 0.49, "RPBE": 0.41}, "agreement": "The slab's 3 methods with dispersion agree on the sign, and span 0.10 eV, or 17% of r²SCAN+rVV10's value. RPBE, without dispersion, has the same sign as r²SCAN+rVV10."}, {"quantity": "segregation energy to the top atomic layer (a threefold site)", "definition": "As for the value before, at this site.", "eV": {"r²SCAN+rVV10": -0.19, "HSE06-D3(BJ)": -0.15, "rev-vdW-DF2": 0.0, "RPBE": -0.11}, "agreement": "The slab's 3 methods with dispersion span 0.19 eV, or 100% of r²SCAN+rVV10's value. RPBE, without dispersion, has the same sign as r²SCAN+rVV10."}, {"quantity": "segregation energy to the second atomic layer", "definition": "As for the value before, at this site.", "eV": {"r²SCAN+rVV10": -0.4, "HSE06-D3(BJ)": -0.48, "rev-vdW-DF2": -0.23, "RPBE": -0.24}, "agreement": "The slab's 3 methods with dispersion agree on the sign, and span 0.25 eV, or 62% of r²SCAN+rVV10's value. RPBE, without dispersion, has the same sign as r²SCAN+rVV10."}, {"quantity": "segregation energy to the third atomic layer", "definition": "As for the value before, at this site.", "eV": {"r²SCAN+rVV10": -0.16, "HSE06-D3(BJ)": -0.14, "rev-vdW-DF2": -0.13, "RPBE": -0.18}, "agreement": "The slab's 3 methods with dispersion agree on the sign, and span 0.03 eV, or 19% of r²SCAN+rVV10's value. RPBE, without dispersion, has the same sign as r²SCAN+rVV10."}], "states": {"about": "All of these are r²SCAN+rVV10's, unless a key names another method. An atom's number is its place in the cell, and a bonded neighbour is any atom within about 1.3 times the sum of the covalent radii, which at a saddle can be a mere contact. Bader's charges are left out where their basins were doubtful, and on a slab with covalent bonds between like atoms, where their signs can mislead. Löwdin's are on another scale, and are too positive by the electrons that their orbitals miss, as their mean shows. A slab's gap and edges are those of the whole thin slab at its k-points, surface states and underside included, so they aren't the material's own. Those points omit Γ, so they can overstate even the slab's gap, and serve only to compare states. The dipole is the whole cell's, and is positive where its positive end is on top.", "each": [{"state": "C in an adatom's place", "formula": "Ge₁₂₂CH₁₂", "forms_relaxed_by_dft": 1, "bonded_neighbours_Å": {"C134": "Ge2 2.09, Ge4 2.10, Ge16 2.11, Ge6 2.13"}, "loewdin_charges_e": {"C134": -0.49, "mean of all atoms": 0.03}, "gap_eV": {"r²SCAN+rVV10": 0.61, "HSE06-D3(BJ)": 0.87}, "band_edges_from_the_vacuum_eV": {"r²SCAN+rVV10": {"highest_filled": -4.9, "lowest_empty": -4.29}, "HSE06-D3(BJ)": {"highest_filled": -4.96, "lowest_empty": -4.09}}, "dipole_e_Å": -0.33, "positions_Å": "Ge2 9.40 0.28 21.30; Ge4 12.38 2.01 21.30; Ge6 9.38 3.75 21.32; Ge16 10.37 2.05 19.86; C134 10.39 2.00 21.97"}, {"state": "C in the top atomic layer (a site that bears an adatom)", "formula": "Ge₁₂₂CH₁₂", "forms_relaxed_by_dft": 1, "bonded_neighbours_Å": {"C6": "Ge16 2.04, Ge17 2.10, Ge20 2.10, Ge134 2.21"}, "loewdin_charges_e": {"C6": -0.62, "mean of all atoms": 0.03}, "gap_eV": {"r²SCAN+rVV10": 0.49, "HSE06-D3(BJ)": 0.73}, "band_edges_from_the_vacuum_eV": {"r²SCAN+rVV10": {"highest_filled": -4.84, "lowest_empty": -4.35}, "HSE06-D3(BJ)": {"highest_filled": -4.89, "lowest_empty": -4.16}}, "dipole_e_Å": -0.3, "positions_Å": "C6 9.35 3.81 21.04; Ge16 10.24 2.26 20.07; Ge17 7.27 3.81 20.76; Ge20 10.39 5.61 20.76; Ge134 10.14 2.43 22.57"}, {"state": "C in the top atomic layer (a threefold site)", "formula": "Ge₁₂₂CH₁₂", "forms_relaxed_by_dft": 1, "bonded_neighbours_Å": {"C3": "Ge14 1.93, Ge17 1.93, Ge15 1.93"}, "loewdin_charges_e": {"C3": -0.76, "mean of all atoms": 0.03}, "gap_eV": {"r²SCAN+rVV10": 0.53, "HSE06-D3(BJ)": 0.77}, "band_edges_from_the_vacuum_eV": {"r²SCAN+rVV10": {"highest_filled": -4.73, "lowest_empty": -4.2}, "HSE06-D3(BJ)": {"highest_filled": -4.76, "lowest_empty": -3.99}}, "dipole_e_Å": -0.24, "positions_Å": "C3 5.77 2.00 21.00; Ge14 6.73 0.35 20.74; Ge15 3.85 2.01 20.74; Ge17 6.73 3.67 20.74"}, {"state": "C in the second atomic layer", "formula": "Ge₁₂₂CH₁₂", "forms_relaxed_by_dft": 2, "bonded_neighbours_Å": {"C16": "Ge28 2.02, Ge6 2.14, Ge4 2.15, Ge2 2.15, Ge134 2.31"}, "loewdin_charges_e": {"C16": -0.62, "mean of all atoms": 0.03}, "gap_eV": {"r²SCAN+rVV10": 0.6, "HSE06-D3(BJ)": 0.86}, "band_edges_from_the_vacuum_eV": {"r²SCAN+rVV10": {"highest_filled": -4.76, "lowest_empty": -4.16}, "HSE06-D3(BJ)": {"highest_filled": -4.82, "lowest_empty": -3.96}}, "dipole_e_Å": -0.21, "positions_Å": "Ge2 9.40 0.28 21.04; Ge4 12.38 2.00 21.04; Ge6 9.39 3.73 21.04; C16 10.39 2.01 20.24; Ge28 10.39 2.00 18.22; Ge134 10.39 2.00 22.55"}, {"state": "C in the third atomic layer", "formula": "Ge₁₂₂CH₁₂", "forms_relaxed_by_dft": 2, "bonded_neighbours_Å": {"C28": "Ge16 2.01, Ge38 2.08, Ge40 2.08, Ge42 2.08"}, "loewdin_charges_e": {"C28": -0.61, "mean of all atoms": 0.03}, "gap_eV": {"r²SCAN+rVV10": 0.36, "HSE06-D3(BJ)": 0.61}, "band_edges_from_the_vacuum_eV": {"r²SCAN+rVV10": {"highest_filled": -4.82, "lowest_empty": -4.46}, "HSE06-D3(BJ)": {"highest_filled": -4.87, "lowest_empty": -4.26}}, "dipole_e_Å": -0.26, "positions_Å": "Ge16 10.39 2.02 19.83; C28 10.39 2.00 17.82; Ge38 11.41 0.24 17.36; Ge40 8.36 2.00 17.35; Ge42 11.41 3.76 17.35"}, {"state": "C in the sixth atomic layer", "formula": "Ge₁₂₂CH₁₂", "forms_relaxed_by_dft": 2, "bonded_neighbours_Å": {"C63": "Ge75 2.08, Ge53 2.09, Ge52 2.09, Ge49 2.09"}, "loewdin_charges_e": {"C63": -0.63, "mean of all atoms": 0.03}, "gap_eV": {"r²SCAN+rVV10": 0.6, "HSE06-D3(BJ)": 0.87}, "band_edges_from_the_vacuum_eV": {"r²SCAN+rVV10": {"highest_filled": -4.85, "lowest_empty": -4.25}, "HSE06-D3(BJ)": {"highest_filled": -4.91, "lowest_empty": -4.03}}, "dipole_e_Å": -0.28, "positions_Å": "Ge49 4.80 0.31 14.69; Ge52 7.73 2.00 14.69; Ge53 4.80 3.69 14.69; C63 5.77 2.00 13.94; Ge75 5.77 2.00 11.86"}]}, "run_times": ["r²SCAN+rVV10 relaxation in our DFT code, with the learned potential PET-MAD choosing the steps, 9 runs (135 atoms): 192 to 837 s each on 16 vCPUs (AMD EPYC, Intel Xeon).", "r²SCAN+rVV10 single point in our DFT code, with a search for lower electronic states, 9 runs (135 atoms): 447 to 1,427 s each on 16 vCPUs (AMD EPYC, AMD EPYC 9755, Intel Xeon).", "rev-vdW-DF2 single point in our DFT code, with a search for lower electronic states, 6 runs (135 atoms): 373 to 1,089 s each on 16 vCPUs (AMD EPYC, Intel Xeon).", "RPBE single point in our DFT code, with a search for lower electronic states, 6 runs (135 atoms): 358 to 1,014 s each on 16 vCPUs (AMD EPYC, Intel Xeon).", "HSE06-D3(BJ) single point in our DFT code, with a search for lower electronic states, 6 runs (135 atoms): 1,297 to 3,755 s each on 32 vCPUs (AMD EPYC, Intel Xeon)."]}